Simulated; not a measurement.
{"formula": "AlTiN2", "space_group": "P4/mmm", "property": "dilute substitutional solute", "of": {"solute": "Pd"}, "method": {"name": "r²SCAN supercell, relaxed in a fixed cell and corrected for its strain", "program": "dft", "known_error": "In pure non-magnetic metals, plain r²SCAN missed 22 measured heats of solution by 0.13 eV on average and up to 0.5, 32 changes of volume by 0.6 Å³ and up to 3.8, with transition metals' the worst, and 18 bindings with a vacancy by 0.07 eV and up to 0.2, and all three heats at saturation were 0.3 to 0.7 eV too high; no compound was checked."}, "notes": ["One atom of Pd took the place of one of Al or Ti or N in a supercell of 72 atoms that repeats every 9.3 Å, and the atoms were relaxed in the fixed cell. Each of four unlike sites was calculated.", "No site between the atoms was calculated. Each relaxation kept its starting symmetry, so a lower form with less would have been missed. Zero-point motion and the entropy of vibrations are left out.", "An element's sites are numbered in the order in which the structure lists them."], "caution": "Some of these results are doubtful; see the notes after them.", "structure": {"cell": {"a": 2.927, "c": 4.204}, "sites": [["Al", "1a", 0, 0, 0], ["Ti", "1d", 0.5, 0.5, 0.5], ["N", "1b", 0, 0, 0.5], ["N", "1c", 0.5, 0.5, 0]], "relaxed_in": "r²SCAN", "starting_structure": "an ordered model of a disordered alloy, made by putting other elements into a structure from the Materials Project or the Crystallography Open Database and relaxing it with the learned potential PET-OMat"}, "values": {"replaces": "Al", "heat_of_solution_from_its_element_eV": 0.61, "chemical_potential_of_the_replaced_atom_for_that_heat_from_its_element_eV": -2.23, "heat_of_solution_at_saturation_eV": 0.74, "change_of_volume_Å3_per_solute_atom": 7.2}, "ground_state": {"method": "r²SCAN", "program": "dft", "energy_above_hull_meV_per_atom": 267, "magnetic_order": "none"}, "notes_on_the_results": {"notes": ["Its heat of solution on Al is 0.61 eV, counted from fcc Pd (space group Fm-3m, ferromagnetic in r²SCAN, unlike the real metal; the moments lower it by about 10 meV per atom). That is for the growth of the host that favours the solute most, with a chemical potential, counted from the element at 0 K, of −2.23 eV for Al, in equilibrium with N₂ gas at 1000 K and 1 bar and solid TiN from the Materials Project. It would be 3.49 eV on Ti, 5.22 eV on N1 and 5.56 eV on N2, in the growth that favours each. So those differences aren't site preferences. In a growth in which the host is poorest in Al, the Pd prefers the site of Al to that of Ti by 2.88 eV. In a growth in which the host is poorest in Ti, the Pd prefers the site of Al to that of Ti by 2.88 eV. In a growth in which the host is poorest in N, the Pd prefers the site of Al to that of N1 by 2.80 eV. At saturation the heat on Al is 0.74 eV, with chemical potentials, counted from the elements at 0 K, of −0.13 eV for Pd and −2.23 eV for Al, in equilibrium with N₂ gas at 1000 K and 1 bar, solid TiN from the Materials Project and solid Pd₁₃Al₅ (structure by analogy). That heat depends on how stable solid Pd₁₃Al₅ really is, for which only a predicted structure was used. The higher that is, the less dissolves. The host lies 267 meV per atom above its competing phases, which set the chemical potentials. Its own atoms' are on average that much higher, and one element's may be several times that, which would shift the heats.", "Relaxing moves the nearest atoms: 6 N by 0.26 Å outwards on average. By the cell's stress and the host's bulk modulus, each atom of Pd would swell the crystal by 7.2 Å³, or 80% of a mean atom's volume. For the fixed cell's strain, 0.05 eV has been taken off its energy there. For so large a misfit, larger cells changed the heats by up to 0.2 eV in our tests. The Pd has next to no moment.", "The remaining notes are on the crystal's structure and ground state.", "Another structure of this formula, one from the Materials Project in space group R-3m, lies 50 meV per atom below the crystal."]}, "run_times": {"this_property": ["Choice of a supercell: 2 s on 16 vCPUs (AMD EPYC).", "r²SCAN single point, 11 runs: from 11 s (4 atoms, 4,536 k-points) to 6.5 min (72 atoms, 252 k-points, spin-polarised) on 16 vCPUs (AMD EPYC), summing to 20 min.", "r²SCAN relaxation in a fixed cell, 9 runs (72 atoms, 3×3×3 k-mesh): from 36 s (5 steps) to 1.7 min (spin-polarised, 7 steps) on 16 vCPUs (AMD EPYC), summing to 7.5 min.", "Together these used 7.3 vCPU-hours.", "Its runs, timed or not, include those on the perfect crystal, but not any shared ones behind its elements' energies and its competing phases."]}}